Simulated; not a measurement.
{"formula": "C8H5CuN2O2", "space_group": "P2_1/c", "property": "one free layer's structure and bands, and the energy to peel it off the crystal", "method": {"name": "r²SCAN+rVV10, with HSE06 for the gap that is marked so", "program": "dft", "known_error": "In our tests its exfoliation energies lay within the wide scatter of measurements for three crystals and 35% under the one measurement for a fourth, the gaps of 11 monolayers were on average a fifth narrower than tunnelling spectra give on a substrate (which itself narrows them), and the ionisation energies of three dichalcogenides were within 0.15 eV of the usual values on a substrate, so that with the narrow gaps their affinities came out 0.4 to 0.6 eV too large, while wide-gap BN's ionisation energy was 1.5 eV too small. Those tests were all without HSE06."}, "notes": ["The layer's values leave out spin–orbit coupling.", "The shortest contact between the crystal's layers is H–H.", "The layer was relaxed with about 14 Å of vacuum between its images, keeping its symmetry, and wasn't tested for distortions or unstable vibrations. Its cell is converged to about 0.3% by its stress, with any steps made between relaxations in fixed cells.", "The space group and the ground state are the bulk crystal's, as are the sizes of the errors in the later notes, though their warnings about the method hold for the layer too.", "The remaining notes are on the crystal's structure and ground state.", "r²SCAN binds monovalent Cu in oxides too weakly against divalent Cu and the metal, by about 0.1 eV for each Cu atom in our test against measurement. So it makes Cu₂O unstable against CuO and Cu, though the real one is stable.", "r²SCAN+rVV10 puts Cu's and Ag's filled d levels too high, so such a compound's gap is typically 0.6 to 1.1 eV too narrow, and can close."], "caution": "Some of these results are doubtful; see the notes after them.", "values": {"exfoliation_energy_meV_per_Å2": 16.0, "exfoliation_energy_meV_per_atom": 22, "layer_band_gap_eV": 0.92, "layer_gap_is_direct": true, "layer_valence_top_at": "Γ", "layer_conduction_bottom_at": "Γ", "layer_band_gap_hse06_eV": 2.05, "layer_ionisation_energy_eV": 3.54, "layer_electron_affinity_eV": 2.62, "layer_magnetic_order": "none", "layer_thickness_between_outermost_nuclei_Å": 6.8, "layer_strain_when_freed_percent": {"least": -2.6, "greatest": 0.6}, "layer_spacing_in_the_crystal_Å": 6.82, "shortest_contact_between_layers_Å": 2.09}, "structure": {"free_layer": {"layer_group_in_its_standard_setting": "p2_1/b11", "cell": {"a": 7.533, "b": 12.783, "gamma": 90.0}, "columns": ["element", "x", "y", "height_Å"], "atoms": [["Cu", 0.0295, 0.9078, -0.358], ["Cu", 0.4705, 0.4078, -0.358], ["Cu", 0.5295, 0.5922, 0.358], ["Cu", 0.9705, 0.0922, 0.358], ["C", 0.1988, 0.3881, -2.952], ["C", 0.3012, 0.8881, -2.952], ["C", 0.1878, 0.9748, -2.871], ["C", 0.3122, 0.4748, -2.871], ["C", 0.0294, 0.3924, -2.428], ["C", 0.4706, 0.8924, -2.428], ["C", 0.2468, 0.0669, -2.296], ["C", 0.2532, 0.5669, -2.296], ["C", 0.5312, 0.9846, -1.826], ["C", 0.9688, 0.4846, -1.826], ["C", 0.0813, 0.5724, -1.777], ["C", 0.4187, 0.0724, -1.777], ["C", 0.7063, 0.9898, -1.216], ["C", 0.7937, 0.4898, -1.216], ["C", 0.0176, 0.6676, -1.149], ["C", 0.4824, 0.1676, -1.149], ["C", 0.5176, 0.8324, 1.149], ["C", 0.9824, 0.3324, 1.149], ["C", 0.2063, 0.5102, 1.216], ["C", 0.2937, 0.0102, 1.216], ["C", 0.5813, 0.9276, 1.777], ["C", 0.9187, 0.4276, 1.777], ["C", 0.0312, 0.5154, 1.826], ["C", 0.4688, 0.0154, 1.826], ["C", 0.7468, 0.4331, 2.296], ["C", 0.7532, 0.9331, 2.296], ["C", 0.5294, 0.1076, 2.428], ["C", 0.9706, 0.6076, 2.428], ["C", 0.6878, 0.5252, 2.871], ["C", 0.8122, 0.0252, 2.871], ["C", 0.6988, 0.1119, 2.952], ["C", 0.8012, 0.6119, 2.952], ["O", 0.6965, 0.4077, -1.175], ["O", 0.8035, 0.9077, -1.175], ["O", 0.11, 0.7486, -1.018], ["O", 0.39, 0.2486, -1.018], ["O", 0.61, 0.7514, 1.018], ["O", 0.89, 0.2514, 1.018], ["O", 0.1965, 0.0923, 1.175], ["O", 0.3035, 0.5923, 1.175], ["N", 0.6506, 0.1646, -0.711], ["N", 0.8494, 0.6646, -0.711], ["N", 0.7369, 0.5796, -0.691], ["N", 0.7631, 0.0796, -0.691], ["N", 0.2369, 0.9204, 0.691], ["N", 0.2631, 0.4204, 0.691], ["N", 0.1506, 0.3354, 0.711], ["N", 0.3494, 0.8354, 0.711], ["H", 0.2466, 0.3164, -3.401], ["H", 0.2534, 0.8164, -3.401], ["H", 0.0542, 0.9696, -3.267], ["H", 0.4458, 0.4696, -3.267], ["H", 0.5585, 0.8253, -2.455], ["H", 0.9415, 0.3253, -2.455], ["H", 0.1619, 0.1351, -2.221], ["H", 0.3381, 0.6351, -2.221], ["H", 0.704, 0.2279, -0.236], ["H", 0.796, 0.7279, -0.236], ["H", 0.204, 0.2721, 0.236], ["H", 0.296, 0.7721, 0.236], ["H", 0.6619, 0.3649, 2.221], ["H", 0.8381, 0.8649, 2.221], ["H", 0.0585, 0.6747, 2.455], ["H", 0.4415, 0.1747, 2.455], ["H", 0.5543, 0.5304, 3.267], ["H", 0.9457, 0.0304, 3.267], ["H", 0.7466, 0.1836, 3.401], ["H", 0.7534, 0.6836, 3.401]], "relaxed_in": "r²SCAN+rVV10"}, "bulk_crystal": {"cell": {"a": 6.97, "b": 7.736, "c": 12.71, "beta": 101.94}, "sites": [["Cu", "4e", 0.0484, 0.0278, 0.0989], ["C", "4e", 0.1657, 0.0079, 0.3516], ["C", "4e", 0.1713, 0.7104, 0.0306], ["C", "4e", 0.2525, 0.0709, 0.4583], ["C", "4e", 0.2543, 0.5378, 0.0471], ["C", "4e", 0.3291, 0.2381, 0.4731], ["C", "4e", 0.3342, 0.0231, 0.6506], ["C", "4e", 0.4092, 0.2041, 0.0759], ["C", "4e", 0.4136, 0.1869, 0.6645], ["O", "4e", 0.1468, 0.099, 0.2685], ["O", "4e", 0.1654, 0.694, 0.6123], ["N", "4e", 0.1008, 0.7328, 0.4313], ["N", "4e", 0.1044, 0.6571, 0.8465], ["H", "4e", 0.0394, 0.7096, 0.7743], ["H", "4e", 0.3227, 0.1803, 0.9031], ["H", "4e", 0.3301, 0.5598, 0.2187], ["H", "4e", 0.4699, 0.0747, 0.0879], ["H", "4e", 0.4768, 0.232, 0.7448]], "relaxed_in": "r²SCAN+rVV10", "starting_structure": "a measured one from the Crystallography Open Database"}}, "ground_state": {"method": "r²SCAN+rVV10", "program": "dft", "energy_above_hull_meV_per_atom": 239, "magnetic_order": "none"}, "notes_on_the_results": {"notes": ["Where the edges lie is less sure than the gap, since other valleys may come close.", "In HSE06, by the DFT code, at the same positions and without spin–orbit coupling, the layer's gap is 2.05 eV, direct or nearly so. The crystal's gap in HSE06 is 1.88 eV."]}, "run_times": {"this_property": ["r²SCAN+rVV10 single point, 8 runs (72 atoms): from 19 s (12 k-points, cell with vacuum) to 28 s (72 k-points) on 16 vCPUs (AMD EPYC), summing to 3.1 min.", "r²SCAN+rVV10 relaxation in a fixed cell, 6 runs (72 atoms): from 45 s (12 k-points, cell with vacuum, 9 steps) to 61 s (12 k-points, cell with vacuum, 12 steps) on 16 vCPUs (AMD EPYC), summing to 5.3 min.", "r²SCAN+rVV10 single point with band energies, 2 runs (72 atoms, 12 k-points, cell with vacuum): 35 s (bands at 11 k-points) and 79 s (bands at 45 k-points) on 16 vCPUs (AMD EPYC).", "HSE06 single point with band energies (72 atoms, 4 k-points, bands at 1 k-point, cell with vacuum): 64 s on 32 vCPUs (AMD EPYC).", "HSE06 single point (72 atoms, 24 k-points): 56 s on 32 vCPUs (AMD EPYC).", "Together these used 3.8 vCPU-hours."]}}